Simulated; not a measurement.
{"formula": "Rb2CuCl4", "space_group": "Cmce", "property": "dielectric response", "method": {"name": "r²SCAN+rVV10 finite displacements for the vibrations and the Born charges, by forces and Berry phases, and HSE06 perturbation theory for the electronic permittivity, at 0 K, in its magnetic order", "program": "dft", "known_error": "In our tests of this method on magnetic insulators in which HSE06 gave a value, most of them with a U, the electronic permittivity was typically 5% from the measured one (12 crystals, whose mean errors reached 10%), and the static one typically 7% (15, many measured at room temperature, whose mean errors reached 21%)."}, "notes": ["Perturbation theory here doesn't take r²SCAN with spin, so the electronic permittivity is HSE06's, on the same structure.", "The indices and the reflectance, at normal incidence, hold well below the gap and above the vibrations, and the polarisability is by Clausius and Mossotti's relation. A single permittivity is a mean over directions, and the single index and the reflectance follow from the mean electronic permittivity. The principal indices are listed lowest first, and the birefringence is their spread.", "Tensors have x along a and y in the plane of a and b, and a Born tensor is that of the atom at its site's listed position, with a row for each direction of the field. An element's sites are numbered in the structure's order.", "The listed frequencies are harmonic, at Γ and transverse, with each degenerate set given once. Stability away from Γ wasn't calculated.", "The remaining notes are on the crystal's structure and ground state.", "Without a U, the gap in r²SCAN+rVV10 of a compound with moments on an open d shell can be several times too narrow.", "r²SCAN+rVV10 can choose the wrong magnetic order, or give one to a crystal that really has none."], "caution": "Some of these results are doubtful; see the notes after them.", "values": {"static_permittivity": 6.02, "electronic_permittivity": 2.94, "ionic_permittivity": 3.08, "refractive_index": 1.72, "principal_refractive_indices": [1.696, 1.726, 1.726], "birefringence": 0.03, "reflectance_below_the_gap": 0.069, "electronic_polarisability_Å3_per_formula_unit": 18.1, "static_permittivity_tensor": [[4.85, 0, 0], [0, 6.61, 0], [0, 0, 6.61]], "electronic_permittivity_tensor": [[2.88, 0, 0], [0, 2.98, 0], [0, 0, 2.98]], "born_charges_e": [{"site": "Rb", "mean": 1.23, "tensor": [[1.24, 0, 0], [0, 1.22, -0.1], [0, 0.11, 1.22]]}, {"site": "Cu", "mean": 1.69, "tensor": [[1.65, 0, 0], [0, 1.7, 0.39], [0, 0.4, 1.71]]}, {"site": "Cl1", "mean": -1.06, "tensor": [[-1.58, 0, 0], [0, -0.79, 0.22], [0, 0.23, -0.79]]}, {"site": "Cl2", "mean": -1.01, "tensor": [[-0.48, 0, 0], [0, -1.28, -0.37], [0, -0.37, -1.28]]}], "infrared_active_frequencies_cm-1": [62, 69, 71, 71, 94, 96, 106, 113, 114, 144, 145, 171, 171, 178, 232, 302, 302], "permittivity_that_each_adds": [0.0, 0.01, 0.63, 0.62, 0.1, 0.11, 0.33, 0.13, 0.11, 0.21, 0.21, 0.07, 0.07, 0.07, 0.26, 0.07, 0.07], "other_optical_frequencies_cm-1": [49, 52, 60, 60, 75, 75, 78, 82, 99, 99, 104, 104, 105, 164, 166, 172, 176, 179, 179, 228, 232, 285], "highest_polar_longitudinal_frequency_cm-1": 315}, "structure": {"cell": {"a": 15.575, "b": 7.033, "c": 7.034}, "sites": [["Rb", "8d", 0.3603, 0, 0], ["Cu", "4a", 0, 0, 0], ["Cl", "8d", 0.1518, 0, 0], ["Cl", "8f", 0, 0.2285, 0.2285]], "relaxed_in": "r²SCAN+rVV10", "starting_structure": "a measured one from the Crystallography Open Database"}, "ground_state": {"method": "r²SCAN+rVV10", "program": "dft", "energy_above_hull_meV_per_atom": 0, "magnetic_order": "ferromagnetic", "kind_of_order_is_decided_in_this_method": false}, "notes_on_the_results": {"notes": ["Of the 3.08 that the ions add to the mean permittivity, 0.63 comes from the vibration at 71 cm⁻¹ (kinetic energy 48% Rb, 32% Cl and 20% Cu), 0.62 from that at 71 cm⁻¹ (51% Rb, 31% Cl and 18% Cu) and 0.33 from that at 106 cm⁻¹ (52% Rb, 26% Cu and 22% Cl). The polar vibrations' mean frequency, weighted by what each adds and taken over inverse squares, is 94 cm⁻¹.", "The lowest optical vibration's kinetic energy is 63% Rb and 37% Cl, and the highest one's 59% Cl and 41% Cu.", "Where the gap without exact exchange is narrow or closed, as it is here, HSE06's electronic permittivity can be far off.", "The structure's symmetry forbids piezoelectricity.", "For comparison, the crystal was relaxed again and calculated wholly in PBEsol, with a U of 7 eV on Cu, without dispersion forces. Its volume there is 1.2% larger. Its gap on the k-mesh is then 0.75 eV. That gives a mean electronic permittivity of 3.54 and a static one of 8.45, with the lowest vibration at 26 cm⁻¹. That relaxation, and any run in PBEsol with phonons or Berry phases, count in this record's times, but not in its values.", "The remaining notes are on the crystal's structure and ground state.", "The magnetic order is undecided, since the lowest states are too close to rank with confidence."]}, "run_times": {"this_property": ["r²SCAN+rVV10 finite-difference Γ-point phonons with their ground state (14 atoms, 72 k-points, spin-polarised): 3.9 min on 16 vCPUs (Intel Xeon).", "r²SCAN+rVV10 single point with Berry-phase polarisation, 13 runs (14 atoms, 6×6×6 k-mesh, spin-polarised): 23 to 82 s each on 16 vCPUs, summing to 13 min.", "HSE06 single point (14 atoms, 3×3×3 k-mesh, spin-polarised): 26 s on 16 vCPUs (AMD EPYC).", "HSE06 DFPT permittivity and Born charges with their ground state (14 atoms, 3×3×3 k-mesh, further k-points of its own for the field's response, spin-polarised): 6.4 min on 32 vCPUs (Intel Xeon).", "PBEsol+U single point, 5 runs (14 atoms, spin-polarised): from 8 s (3×3×3 k-mesh, light settings) to 30 s (120 k-points) on 4 vCPUs (AMD EPYC), summing to 83 s.", "PBEsol+U single point (14 atoms, 192 k-points, spin-polarised): 16 s on 16 vCPUs (AMD EPYC).", "PBEsol+U search for the lowest filling of the orbitals, 2 runs (14 atoms, 6 k-points, spin-polarised, light settings): 9 to 40 s each on 4 vCPUs (AMD EPYC).", "PBEsol+U relaxation (14 atoms, 48 k-points, spin-polarised, 5 steps): 8 s on 16 vCPUs (AMD EPYC).", "PBEsol+U single point with band energies, 3 runs (14 atoms, 120 k-points, spin-polarised): from 15 s (bands at 37 k-points) to 17 s (bands at 63 k-points) on 16 vCPUs (AMD EPYC), summing to 48 s.", "PBEsol+U DFPT Γ-point phonons, permittivity and Born charges with their ground state (14 atoms, 72 k-points, further k-points of its own for the field's response, spin-polarised): 2.5 min on 16 vCPUs (Intel Xeon).", "Together these used 9.1 vCPU-hours."]}}